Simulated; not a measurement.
{"formula": "Hf3Co2Pd", "space_group": "P4/mmm", "property": "Bader charges", "method": {"name": "r²SCAN, with Bader's analysis of the density", "program": "our DFT code", "known_error": "In our tests on over 100 crystals, our DFT code's and VASP's mean charges of an element differed by 0.01 e in the median, and by about 0.3 e at most, in perchlorates, where our DFT code's match a calculation with all the electrons."}, "notes": ["Sites are numbered by element in the order of the structure's list, and are given only where an element's atoms differ by 0.05 e or more.", "A Bader charge is not an oxidation state: in a salt it's usually smaller, and in an alloy it also counts how the atoms share the space.", "Our own script averages the atoms' charges, and gives any maximum of the density on a bond between two like atoms of a non-metal or metalloid to those atoms.", "Electrons between the atoms, as in an electride, count as an atom's unless the density has a maximum there.", "The values leave out spin–orbit coupling.", "The remaining notes are on the crystal's structure and ground state.", "r²SCAN puts the magnetic metals Cr, Fe and Co too low in energy beside many of their compounds, so one that has been made can seem unstable, most of all where that element is among its competing phases.", "r²SCAN can give a metal moments that are too large, or that the real one lacks, and can choose the wrong order."], "structure": {"cell": {"a": 3.175, "c": 9.912}, "sites": [["Hf", "1a", 0, 0, 0], ["Hf", "2g", 0, 0, 0.32], ["Co", "2h", 0.5, 0.5, 0.1598], ["Pd", "1d", 0.5, 0.5, 0.5]], "relaxed_in": "r²SCAN", "starting_structure": "a calculated one from the Alexandria database"}, "values": {"mean_charges_e": {"Hf": 1.41, "Co": -1.37, "Pd": -1.49}, "charges_of_unlike_sites_e": {"Hf1": 1.35, "Hf2": 1.44}, "mean_basin_volumes_Å3": {"Hf": 14.2, "Co": 17.9, "Pd": 21.5}}, "ground_state": {"method": "r²SCAN", "program": "our DFT code", "energy_above_hull_meV_per_atom": 36, "magnetic_order": "antiferromagnetic"}, "run_times": {"this_property": ["Our DFT code, r²SCAN single point with Bader charges (12 atoms, 484 k-points, spin-polarised): 30 s on 16 vCPUs (AMD EPYC)."]}}